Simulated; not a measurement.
{"formula": "Rb2Hg2SnTe4", "space_group": "C2/m", "property": "effective masses", "method": {"name": "r²SCAN+rVV10 without spin–orbit coupling or phonons, as the bare bands' conductivity masses, averaged over each edge's carriers at 300 K", "program": "The DFT code and BoltzTraP2 26.3.1"}, "notes": ["A carrier's mass is the harmonic mean over directions.", "The distance to the next band is the least at one k-point, among the states within 0.1 eV of the edge.", "Spin–orbit coupling on its heavy atoms can change the masses markedly.", "Coordinates of k are in the reciprocal axes of the conventional cell."], "caution": "Some of these results are doubtful; see the notes after them.", "structure": {"cell": {"a": 17.044, "b": 4.646, "c": 8.559, "beta": 109.46}, "sites": [["Rb", "4i", 0.1297, 0, 0.5712], ["Hg", "4i", 0.334, 0, 0.0225], ["Sn", "2a", 0, 0, 0], ["Te", "4i", 0.2006, 0, 0.1894], ["Te", "4i", 0.4922, 0, 0.2533]], "relaxed_in": "r²SCAN+rVV10", "starting_structure": "a calculated one from the Alexandria database"}, "values": {"electron_mass_mₑ": 0.38, "electron_masses_by_direction_mₑ": {"along b": 0.21, "along a": 0.36, "normal to the ab plane": 2.3}, "electron_density_of_states_mass_mₑ": 0.72, "effective_density_of_conduction_states_at_300_K_per_cm3": 1.5e+19, "conduction_bottom_at": "near k = (0.11, 0, −0.11)", "distance_to_the_next_conduction_band_eV": 0.44, "hole_mass_mₑ": 0.71, "hole_masses_by_direction_mₑ": {"along b": 0.35, "at 2° from c": 0.76, "at 2° from the normal to the bc plane": 24}, "hole_density_of_states_mass_mₑ": 2.8, "effective_density_of_valence_states_at_300_K_per_cm3": 1.2e+20, "valence_top_at": "near k = (0.79, 0.22, −0.48)", "distance_to_the_next_valence_band_eV": 0.71}, "ground_state": {"method": "r²SCAN+rVV10", "program": "dft", "energy_above_hull_meV_per_atom": 28, "magnetic_order": "none"}, "notes_on_the_results": {"notes": ["The gap of these bands, 0.36 eV, is well under HSE06's with spin–orbit coupling, 0.73, so a light band's mass is probably too light.", "The remaining notes are on the crystal's structure and ground state.", "In r²SCAN+rVV10, a gap as narrow as this crystal's is often half the real one, or less."], "on_the_method": {"known_error": "These bands' gap is far from HSE06's, which our tests don't cover, and a light band's mass can then be off by a factor of two or more."}}, "run_times": {"this_property": ["r²SCAN+rVV10 single point with band energies, 6 runs (9 atoms, 80 k-points): from 9 s (bands at 50 k-points) to 33 s (bands at 320 k-points) on 16 vCPUs (Intel Xeon), summing to 2.3 min.", "r²SCAN+rVV10 single point with band energies (9 atoms, 80 k-points, bands at 2 k-points): 30 s on 4 vCPUs (Intel Xeon).", "BoltzTraP2, band interpolation and Boltzmann transport (9 atoms, 3 bands, 782 irreducible k-points): 24 s on 4 vCPUs (AMD EPYC).", "Together these used 41 vCPU-minutes."]}}